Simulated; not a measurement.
{"formula": "HfTi3N4", "space_group": "Cmmm", "property": "phonon spectrum", "method": {"name": "harmonic phonons by finite displacements in r²SCAN", "program": "The DFT code for the forces and phonopy 4.13 for the dynamical matrices, with our own scripts for the force constants, their interpolation and the sums", "known_error": "In our tests on crystals that r²SCAN makes metals without moments, the entropy at 298 K was typically 2% from the measured one and at worst 13% too low (13 crystals), the highest optical frequency at Γ, without any longitudinal shift, typically 4% and at worst 14% (14), and the zone's boundary wasn't tested. Those tests had phonopy's usual interpolation, and not this one, which hasn't been tested against measurement. It's least sure for the softest sound waves, which it can make too stiff or too soft, and so for the displacements, above all in layers, chains or molecules."}, "notes": ["The force constants are from frozen waves at 8 distinct wavevectors, on a superlattice that is at least 12 Å across.", "The electrons are smeared by 0.15 eV, which weakens any anomaly that comes from the Fermi surface.", "The sums over the modes are given whether or not the crystal survives to each temperature, and leave out anharmonicity, thermal expansion and the electrons' part.", "The k-points can move a metal's low modes far: in our tests a denser mesh raised one by half in one metal, and made a large imaginary one real in another.", "An instability that the Fermi surface causes between the calculated wavevectors could be missed, as could a weak one to a uniform strain.", "The Debye temperature is that of a Debye spectrum with the same mean frequency, and can lie far from the usual one, which rests on the sound waves.", "Wavevectors q are in the reciprocal axes of the conventional cell. After ≡ comes the shortest equivalent one.", "The values leave out spin–orbit coupling."], "values": {"has_imaginary_modes": false, "highest_frequency_cm-1": 630, "optical_frequencies_at_gamma_cm-1": [138, 155, 160, 168, 216, 240, 246, 267, 272, 476, 477, 479, 485, 499, 534, 551, 554, 557, 576, 579, 629], "frequencies_at_zone_boundary_cm-1": {"q = (0, 0, 1/2)": [111, 125, 128, 190, 201, 212, 213, 248, 261, 262, 268, 276, 461, 478, 485, 488, 497, 513, 529, 554, 560, 575, 580, 609], "q = (1/2, 1/2, 0)": [113, 115, 149, 167, 172, 203, 224, 226, 231, 265, 274, 289, 486, 487, 488, 498, 501, 511, 546, 549, 567, 586, 589, 593], "q = (1, 0, 0) ≡ (0, 1, 0)": [113, 127, 137, 149, 187, 193, 201, 208, 235, 246, 270, 275, 460, 463, 476, 478, 507, 517, 534, 541, 545, 572, 592, 614], "q = (1, 0, 1/2)": [118, 130, 158, 171, 206, 211, 228, 245, 257, 268, 272, 275, 480, 483, 497, 501, 502, 531, 556, 564, 566, 577, 578, 630], "q = (1/2, 1/2, 1/2)": [138, 143, 182, 190, 201, 207, 234, 245, 249, 265, 270, 285, 485, 486, 486, 496, 508, 521, 549, 554, 581, 588, 590, 602]}, "dispersion_cm-1": {"(ζ, 0, 0)": {"ζ = 0": [0, 0, 0, 138, 155, 160, 168, 216, 240, 246, 267, 272, 476, 477, 479, 485, 499, 534, 551, 554, 557, 576, 579, 629], "ζ = 1/4*": [65, 66, 106, 150, 164, 168, 181, 235, 237, 252, 265, 272, 481, 482, 484, 485, 499, 527, 549, 553, 556, 575, 584, 619], "ζ = 1/2*": [106, 115, 138, 173, 176, 202, 205, 217, 253, 256, 267, 280, 480, 480, 488, 494, 500, 511, 544, 546, 561, 572, 589, 606], "ζ = 3/4*": [116, 135, 139, 156, 197, 197, 206, 221, 237, 250, 267, 281, 467, 470, 481, 485, 506, 512, 539, 542, 546, 581, 588, 606], "ζ = 1": [113, 127, 137, 149, 187, 193, 201, 208, 235, 246, 270, 275, 460, 463, 476, 478, 507, 517, 534, 541, 545, 572, 592, 614]}, "(0, ζ, 0)": {"ζ = 0": [0, 0, 0, 138, 155, 160, 168, 216, 240, 246, 267, 272, 476, 477, 479, 485, 499, 534, 551, 554, 557, 576, 579, 629], "ζ = 1/4*": [46, 46, 80, 148, 161, 165, 165, 223, 241, 251, 264, 270, 476, 476, 480, 487, 502, 531, 552, 554, 557, 577, 581, 624], "ζ = 1/2*": [84, 85, 126, 156, 163, 179, 184, 233, 238, 250, 260, 277, 472, 474, 479, 488, 507, 525, 549, 552, 553, 576, 586, 616], "ζ = 3/4*": [106, 114, 143, 144, 171, 194, 204, 221, 234, 245, 265, 279, 464, 467, 477, 483, 509, 519, 541, 544, 548, 574, 591, 613], "ζ = 1": [113, 127, 137, 149, 187, 193, 201, 208, 235, 246, 270, 275, 460, 463, 476, 478, 507, 517, 534, 541, 545, 572, 592, 614]}, "(0, 0, ζ)": {"ζ = 0": [0, 0, 0, 138, 155, 160, 168, 216, 240, 246, 267, 272, 476, 477, 479, 485, 499, 534, 551, 554, 557, 576, 579, 629], "ζ = 1/8*": [65, 66, 106, 147, 159, 176, 180, 228, 246, 248, 264, 268, 477, 483, 483, 488, 501, 529, 552, 554, 554, 576, 584, 622], "ζ = 1/4*": [110, 113, 155, 161, 174, 205, 233, 235, 244, 248, 255, 274, 473, 489, 491, 496, 501, 516, 544, 556, 557, 578, 590, 609], "ζ = 3/8*": [124, 129, 132, 190, 205, 208, 229, 243, 244, 258, 268, 271, 465, 483, 487, 497, 499, 508, 535, 555, 560, 577, 591, 601], "ζ = 1/2": [111, 125, 128, 190, 201, 212, 213, 248, 261, 262, 268, 276, 461, 478, 485, 488, 497, 513, 529, 554, 560, 575, 580, 609]}}, "density_of_states": {"bin_width_cm-1": 40, "percent_of_modes": [0, 0, 3, 9, 10, 10, 16, 2, 0, 0, 0, 5, 19, 11, 11, 4]}, "mean_frequency_cm-1": 368, "mean_frequency_by_element_cm-1": {"Hf": 156, "Ti": 235, "N": 521}, "debye_temperature_of_the_mean_frequency_K": 707, "widest_gap_cm-1": 168, "branch_groups": [{"branches": 12, "range_cm-1": [0, 291], "kinetic_energy_percent": {"Ti": 72, "Hf": 25}}, {"branches": 12, "range_cm-1": [459, 630], "kinetic_energy_percent": {"N": 97}}], "zero_point_energy_meV_per_atom": 68.5, "vibrational_free_energy_meV_per_atom": {"50 K": 68, "100 K": 67, "200 K": 60, "298 K": 46, "600 K": -34, "1000 K": -195}, "vibrational_entropy_J_per_K_mol_atoms": {"50 K": 0.6, "100 K": 3.4, "200 K": 10.7, "298 K": 17.4, "600 K": 32.3, "1000 K": 44.5}, "isochoric_heat_capacity_J_per_K_mol_atoms": {"50 K": 1.8, "100 K": 6.8, "200 K": 14.6, "298 K": 18.9, "600 K": 23.1, "1000 K": 24.3}, "isochoric_specific_heat_at_298_K_J_per_g_K": 0.399, "mean_on_site_force_constant_N_per_m": {"Hf": 306, "Ti": 170, "N": 229}, "rms_displacement_along_one_axis_at_298_K_Å": {"Hf": 0.048, "Ti": 0.061, "N": 0.058}, "rms_displacement_along_one_axis_at_0_K_Å": {"Hf": 0.026, "Ti": 0.04, "N": 0.049}, "rms_displacement_by_axis_at_298_K_Å": {"Hf": {"a": 0.049, "b": 0.05, "c": 0.046}, "Ti": {"a": 0.062, "b": 0.06, "c": 0.062}, "N": {"a": 0.058, "b": 0.058, "c": 0.058}}}, "structure": {"cell": {"a": 6.098, "b": 8.631, "c": 3.06}, "sites": [["Hf", "2a", 0, 0, 0], ["Ti", "2b", 0.5, 0, 0], ["Ti", "4f", 0.25, 0.25, 0.5], ["N", "4h", 0.2571, 0, 0.5], ["N", "4i", 0, 0.2537, 0]], "relaxed_in": "r²SCAN", "starting_structure": "a calculated one from the Alexandria database"}, "ground_state": {"method": "r²SCAN", "program": "dft", "energy_above_hull_meV_per_atom": 31, "magnetic_order": "none"}, "notes_on_the_results": {"notes": ["For the interpolation, each force constant is shared among its pair's periodic images, with weights that fall as the seventh power of their distance, and the shares are then adjusted to meet Born and Huang's conditions of rotational invariance and zero stress. That leaves the modes at the superlattice's own wavevectors as they were calculated.", "The zone's boundary is listed only where a wave doubles the cell. The softest mode there has 100% of its kinetic energy on Ti. Ti moves furthest.", "The dispersion's lines are in the reciprocal axes of the conventional cell, and run from Γ up to the wave that doubles the primitive cell. A point with * is interpolated, which is least sure for the lowest branches, and can make a real mode imaginary, or an imaginary one real."]}, "run_times": {"this_property": ["r²SCAN single point (8 atoms, 1,024 k-points): 11 s on 4 vCPUs (AMD EPYC 9R45).", "r²SCAN single point, 55 runs: from 19 s (8 atoms, 1,024 k-points) to 2.1 min (32 atoms, 256 k-points) on 16 vCPUs (AMD EPYC), summing to 50 min.", "phonopy, phonon spectrum and thermal properties from given force constants (8 atoms): 3 s on 4 vCPUs (AMD EPYC).", "phonopy, phonon spectrum and thermal properties from given force constants (8 atoms): 2 s on 1 vCPU (Intel Xeon).", "phonopy, phonon density of states from given force constants (8 atoms): 1 s on 1 vCPU (Intel Xeon).", "phonopy, phonon dispersion from given force constants (8 atoms): 1 s on 1 vCPU (Intel Xeon).", "Together these used 13 vCPU-hours."]}}